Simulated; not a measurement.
{"formula": "EuCuSeF", "space_group": "P4/nmm", "property": "Bader charges", "method": {"name": "r²SCAN, with Bader's analysis of the density", "program": "our DFT code", "known_error": "In our tests on over 100 crystals, our DFT code's and VASP's mean charges of an element differed by 0.01 e in the median, and by about 0.3 e at most, in perchlorates, where our DFT code's match a calculation with all the electrons."}, "notes": ["A Bader charge is not an oxidation state: in a salt it's usually smaller, and in an alloy it also counts how the atoms share the space.", "Our own script averages the atoms' charges, and gives any maximum of the density on a bond between two like atoms of a non-metal or metalloid to those atoms.", "The remaining notes are on the crystal's structure and ground state.", "r²SCAN can make the volume of a compound of divalent Eu 5% too small.", "r²SCAN puts europium's filled 4f states too high, so the real gap may be much wider than r²SCAN's.", "r²SCAN can choose the wrong magnetic order, or give one to a crystal that really has none."], "caution": "The crystal's structure or ground state is in some doubt; see the notes after the results.", "structure": {"origin_choice": 2, "cell": {"a": 4.016, "c": 8.786}, "sites": [["Eu", "2c", 0.25, 0.25, 0.3337], ["Cu", "2a", 0.75, 0.25, 0], ["Se", "2c", 0.25, 0.25, 0.8285], ["F", "2b", 0.75, 0.25, 0.5]], "relaxed_in": "r²SCAN", "starting_structure": "a calculated one from the Materials Project"}, "values": {"mean_charges_e": {"Eu": 1.58, "Cu": 0.33, "Se": -1.06, "F": -0.84}, "mean_basin_volumes_Å3": {"Eu": 18.3, "Cu": 13.4, "Se": 26.1, "F": 13.0}}, "ground_state": {"method": "r²SCAN", "program": "our DFT code", "energy_above_hull_meV_per_atom": 42, "magnetic_order": "ferromagnetic", "kind_of_order_is_decided_in_this_method": false}, "notes_on_the_results": {"notes": ["The remaining notes are on the crystal's structure and ground state.", "Going by its formulas, the lowest mixture of competing phases holds more trivalent Eu than the crystal does. r²SCAN binds that ion too weakly, and so puts the crystal too low against that mixture.", "The magnetic order is undecided, since the lowest states are too close to rank with confidence.", "The gap depends on the order: in r²SCAN and on the same k-points, another state, with opposed spins and no net moment, has a gap that is 0.15 eV wider."]}, "run_times": {"this_property": ["Our DFT code, r²SCAN single point with Bader charges (8 atoms, 392 k-points, spin-polarised): 45 s on 4 vCPUs (AMD EPYC)."]}}